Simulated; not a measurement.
{"formula": "Ag2MnHCl6", "space_group": "Pnnm", "property": "orbital make-up of the electronic states", "method": {"name": "r²SCAN+U (U = 1.7 eV on Mn), with Löwdin's projections of the states", "program": "our DFT code", "known_error": "In our tests on eleven compounds of Cr to Ni, VASP's U, which acts on other orbitals than our DFT code's, gave the d states 1 to 9 points more of the valence edge, in one made the lowest empty state another band's, and moved the d states' centre up by up to 0.4 eV and the anion's p down by up to 0.6 in the five where those were compared, while another choice of orbitals often changes a share by 10 to 60% of itself."}, "notes": ["Our DFT code projects the states on free atoms' orbitals, made orthogonal by Löwdin's method, and our own script averages over energy, so counts and shares are approximate.", "A shell's centre is the mean energy of the middle 80% of its filled states, over all its element's atoms, and its marks are the means around their 10% and 90% points. Its count includes its share of the bonds, so a formally empty shell has one too.", "Energies are from the valence-band top, and states are counted down to −12 eV, or −17 for Cl 3p. A shell may have gaps between its marks, so its centre is a mean and needn't be a level. Weight in a distant band can pull a mark far out, and the centre too.", "The U lowers the filled states of the shell that it acts on and raises the empty ones, so these figures depend on its size.", "The shares of the highest filled and the lowest empty state are means over any states that are degenerate with them. Those within 0.3 eV can differ, since a flatter band nearby can outweigh that state.", "The rest of the states lies in shells that aren't named, such as most elements' outer s, or in no orbital, as between the atoms. Most metals' empty p shells aren't projected on, so their neighbours' counts and shares take in part of that weight.", "The remaining notes are on the crystal's structure and ground state.", "In our tests on five chlorides and bromides, the gap in r²SCAN with a U was up to 1.5 eV too narrow.", "r²SCAN+U can choose the wrong magnetic order, or give one to a crystal that really has none."], "caution": "The crystal's structure or ground state is in some doubt; see the notes after the results.", "structure": {"cell": {"a": 5.789, "b": 6.819, "c": 11.043}, "sites": [["Ag", "4e", 0, 0, 0.1845], ["Mn", "2c", 0, 0.5, 0], ["H", "2d", 0, 0.5, 0.5], ["Cl", "4g", 0.2814, 0.1355, 0], ["Cl", "8h", 0.2194, 0.6493, 0.1494]], "relaxed_in": "r²SCAN+U (U = 1.7 eV on Mn)", "starting_structure": "a calculated one from the Alexandria database"}, "values": {"filled_shells": {"Ag 4d": {"electrons_per_atom": 9.9, "centre_eV": -1.97, "lower_mark_eV": -3.6, "upper_mark_eV": -0.5}, "Mn 3d": {"electrons_per_atom": 5.1, "centre_eV": -4.31, "lower_mark_eV": -5.2, "upper_mark_eV": -2.2}, "H 1s": {"electrons_per_atom": 0.5, "centre_eV": -6.39, "lower_mark_eV": -6.5, "upper_mark_eV": -5.0}, "Cl 3p": {"electrons_per_atom": 5.5, "centre_eV": -2.81, "lower_mark_eV": -4.8, "upper_mark_eV": -0.8}}, "shares_within_0.3_eV_of_the_valence_band_top_percent": {"Cl 3p": 51, "Ag 4d": 46, "Mn 3d": 2, "the rest": 1}, "shares_within_0.3_eV_of_the_conduction_band_bottom_percent": {"Cl 3p": 58, "Mn 3d": 26, "Ag 4d": 14, "the rest": 2}, "shares_of_the_highest_filled_state_percent": {"Cl 3p": 54, "Ag 4d": 43, "Mn 3d": 2, "the rest": 1}, "shares_of_the_lowest_empty_state_percent": {"Cl 3p": 57, "Mn 3d": 31, "Ag 4d": 8, "the rest": 4}, "other_spins_edge_below_the_valence_band_top_eV": 0.1, "other_spins_edge_above_the_conduction_band_bottom_eV": 2.55, "top_and_bottom_have_opposite_spins": false}, "ground_state": {"method": "r²SCAN+U", "program": "our DFT code", "energy_above_hull_meV_per_atom": 69, "magnetic_order": "ferromagnetic"}, "notes_on_the_results": {"notes": ["The remaining notes are on the crystal's structure and ground state.", "The electrons with a U may settle in several states, and this is the lowest that a search found in this cell."]}, "run_times": {"this_property": ["Our DFT code, r²SCAN+U single point with density of states (20 atoms, 75 k-points, 400-point k-mesh for the density of states, spin-polarised): 36 s on 16 vCPUs (AMD EPYC)."]}}